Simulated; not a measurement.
{"layers_of": "NH", "formula": "HN", "series": "Only the coverage changes.", "face": "Pt(111)", "about": "Part of a network of reactions for the thermal atomic layer deposition of Pt on itself. The slab was cut from the crystal at rev-vdW-DF2's lattice (a = 3.954 Å), and is 6.8 Å thick, with its lowest 50% of atoms held. In rev-vdW-DF2's tests of this slab with Cl, CO and an adatom, a finer k-mesh than the energies' moved an energy of adsorption by up to 0.02 eV (1.5%), a wider cell (where the site was the same) by 0.03 eV (1.7%), and more held layers by 0.04 eV (2.7%), where the percentages are of those energies' mean size.", "method": "Plane-wave PAW DFT in our DFT code. rev-vdW-DF2 made the structures and vibrations, from starts that learned potentials proposed, and r²SCAN+rVV10, optB88-vdW and RPBE are single points on those structures. optB88-vdW is close kin to rev-vdW-DF2, so their agreement shows little. RPBE has no dispersion, so it binds large fragments too weakly, to the slab and to each other. A star marks what is adsorbed. Energies are electronic, with no zero-point energy unless they say so. PET-MAD ran with D3 dispersion. The slab is Pt76, with its lowest 38 atoms held, in a cell of 1.29 nm² by 22.5 Å, with a dipole correction. Its k-mesh is 2×2 shifted for structures and 3×3 shifted for energies, which are extrapolated from a Gaussian smearing of 0.2 eV. Each energy had a search for lower electronic states. rev-vdW-DF2's also tested for a magnet, and the other methods have spin only where it found one. Each layer is the lowest that was found with every copy whole and touching the slab, and with no atom of the slab over about 1.8 Å from its site. It has to repeat with the cell, so an order that doesn't fit is missed. Copies may not come within bonding distance, of about 1.25 single bonds, except by metal, Si or B atoms, or as bare P. Nothing here tests a layer against breaking up, or against a compound of the film.", "known_errors": ["Against 9 binding energies of H, O and small molecules on Ru, Rh and Ir, derived from measurements, the mean absolute error was 0.33 eV (29% of the mean size) in rev-vdW-DF2, 0.49 (43%) in r²SCAN+rVV10, 0.33 (29%) in optB88-vdW and 0.29 (25%) in RPBE. In rev-vdW-DF2, all of them were too strong. RPBE's error is mostly that of NH₃ and two alkanes, which it binds too weakly or not at all. In rev-vdW-DF2, 7 differences between them of over 0.2 eV (0.61 on average) were 25% off, and 100% had the right sign. So rev-vdW-DF2 missed our pass mark (0.2 eV and 25%, with differences under 50% off and 85% right in sign). Trends between faces are barely tested. No measured case had a halogen, a precursor or a large ligand, or was on Mo or a compound.", "Against the 7 densest layers seen in vacuum on Ru and Rh, the mean absolute error was 0.10 of a layer (17% of the mean size) in rev-vdW-DF2, 0.14 (23%) in r²SCAN+rVV10, 0.10 (17%) in optB88-vdW and 0.08 (14%) in RPBE. Ours end where one more molecule binds by under 30 kT, partly at assumed temperatures, and Cl's and Br's were 56% and 31% too dense in rev-vdW-DF2, though slow sticking may limit the measured ones. Against 2 measured falls of binding with coverage on Ru, the mean absolute error was 0.18 eV (41% of the mean size) in rev-vdW-DF2, 0.15 (34%) in r²SCAN+rVV10, 0.18 (40%) in optB88-vdW and 0.07 (16%) in RPBE. So rev-vdW-DF2 met our pass mark (20% in the layers, and 0.2 eV and 50% in the falls). No measured case was of a large ligand, or on Mo or a compound.", "For 42 random fragments and faces, a search twice as long from another seed differed by 0.010 eV a copy on average over 216 counts (4% of their mean change with coverage), and 0.24 at worst, where no atom of the slab had moved by over 0.8 Å. Where one had, it was 0.037 eV a copy on average over 69 counts (11% of their mean change with coverage), and 0.23 at worst.", "In 54 random cases with no spin in the narrower cells, VASP's r²SCAN+rVV10 gave the changes in a copy's mean energy with coverage within 0.011 eV of this program's on average (2.4% of their mean size), and 0.05 eV at worst."], "search": "At each count the learned potential PET-MAD began 64 to 128 relaxations, of ordered and random arrangements and of changes to the lowest. Another learned potential also ranked the lowest, with short anneals. DFT relaxed up to 4 of each count, and a lower one may exist.", "reaction": "NH3(g) → NH* + H2(g)", "how_to_read": "A further copy's energy is the mean for those added since the row before. Structures have z from the clean slab's highest atom. Distances between copies leave out H. Only the last listed copy vibrates, with everything else still, and it needn't be a typical one.", "clean_face_in_rev-vdW-DF2": {"sides_Å": [[12.19, 0.0], [-6.09, 10.55]], "repeats_of_its_smallest_cell": 19, "work_function_eV": 5.95, "highest_atoms_Å": "Pt -1.60 6.85 -2.30; Pt -1.92 9.63 -2.30; Pt 1.61 0.18 -2.30; Pt 1.29 2.96 -2.30; Pt 0.96 5.74 -2.30; Pt 0.64 8.51 -2.30; Pt 3.85 1.85 -2.30; Pt 3.53 4.63 -2.30; Pt 3.21 7.40 -2.30; Pt 2.89 10.18 -2.30; Pt 6.42 0.74 -2.30; Pt 6.10 3.52 -2.30; Pt 5.78 6.29 -2.30; Pt 5.45 9.07 -2.30; Pt 8.66 2.40 -2.30; Pt 8.34 5.18 -2.30; Pt -4.17 7.96 -2.30; Pt 11.23 1.29 -2.30; Pt -1.28 4.07 -2.30; Pt -3.20 6.67 0.00; Pt -3.52 9.45 0.00; Pt 0.01 0.00 0.00; Pt -0.31 2.78 0.00; Pt -0.63 5.56 0.00; Pt -0.96 8.34 0.00; Pt 2.25 1.67 0.00; Pt 1.93 4.45 0.00; Pt 1.61 7.23 0.00; Pt 1.29 10.01 0.00; Pt 4.82 0.56 0.00; Pt 4.50 3.34 0.00; Pt 4.18 6.12 0.00; Pt 3.86 8.89 0.00; Pt 7.06 2.23 0.00; Pt 6.74 5.01 0.00; Pt 6.42 7.78 0.00; Pt 9.63 1.12 0.00; Pt 9.31 3.89 0.00"}, "layers": [{"copies": 1, "per_nm²": 0.8, "each_further_copy_eV": {"rev-vdW-DF2": 0.19, "r²SCAN+rVV10": 0.06, "optB88-vdW": 0.23, "RPBE": 0.77, "range": "0.71 eV, 227% of their mean size (0.17 eV without RPBE)", "signs": "agree"}, "in_rev-vdW-DF2": {"copies_by_their_bonds": {"N to 3 Pt": 1}, "bonds_to_the_slab_Å": {"N–Pt": "2.00"}, "mean_bader_charge_e": -0.41, "work_function_eV": 5.62, "largest_move_of_a_slab_atom_Å": 0.16, "the_last_copy's_wavenumbers_cm-1": "474 474 494 818 821 3351", "structure_Å": "N 3.21 0.38 1.11; H 3.21 0.38 2.13"}}, {"copies": 3, "per_nm²": 2.3, "each_further_copy_eV": {"rev-vdW-DF2": 0.31, "r²SCAN+rVV10": 0.2, "optB88-vdW": 0.35, "RPBE": 0.87, "range": "0.67 eV, 155% of their mean size (0.15 eV without RPBE)", "signs": "agree"}, "mean_of_all_copies_eV": {"rev-vdW-DF2": 0.27, "r²SCAN+rVV10": 0.15, "optB88-vdW": 0.31, "RPBE": 0.84}, "in_rev-vdW-DF2": {"copies_by_their_bonds": {"N to 3 Pt": 3}, "bonds_to_the_slab_Å": {"N–Pt": "2.00"}, "to_the_nearest_other_copy_Å": "5.66", "mean_bader_charge_e": -0.42, "work_function_eV": 4.95, "largest_move_of_a_slab_atom_Å": 0.15, "the_last_copy's_wavenumbers_cm-1": "478 482 511 808 814 3363", "structure_Å": "N 3.17 0.37 1.14; H 3.15 0.37 2.16; N 2.27 8.68 1.14; H 2.28 8.66 2.16; N 7.72 3.74 1.14; H 7.73 3.75 2.16"}}, {"copies": 6, "per_nm²": 4.7, "each_further_copy_eV": {"rev-vdW-DF2": 0.74, "r²SCAN+rVV10": 0.63, "optB88-vdW": 0.8, "RPBE": 1.34, "range": "0.71 eV, 81% of their mean size (0.17 eV without RPBE)", "signs": "agree"}, "mean_of_all_copies_eV": {"rev-vdW-DF2": 0.51, "r²SCAN+rVV10": 0.39, "optB88-vdW": 0.55, "RPBE": 1.09}, "in_rev-vdW-DF2": {"copies_by_their_bonds": {"N to 3 Pt": 6}, "bonds_to_the_slab_Å": {"N–Pt": "1.99 to 2.02"}, "to_the_nearest_other_copy_Å": "3.00 to 4.73", "mean_bader_charge_e": -0.45, "work_function_eV": 4.06, "largest_move_of_a_slab_atom_Å": 0.27, "the_last_copy's_wavenumbers_cm-1": "469 500 510 782 812 3364", "structure_Å": "N -5.13 9.24 1.15; H -5.14 9.23 2.18; N 8.04 0.90 1.15; H 8.01 0.89 2.17; N 0.08 7.11 1.16; H 0.09 7.17 2.19; N 5.22 4.89 1.15; H 5.26 4.95 2.17; N 2.79 3.10 1.17; H 2.70 3.09 2.19; N -2.33 5.32 1.15; H -2.41 5.32 2.17"}}, {"copies": 9, "per_nm²": 7.0, "each_further_copy_eV": {"rev-vdW-DF2": 1.31, "r²SCAN+rVV10": 1.21, "optB88-vdW": 1.39, "RPBE": 1.95, "range": "0.74 eV, 51% of their mean size (0.18 eV without RPBE)", "signs": "agree"}, "mean_of_all_copies_eV": {"rev-vdW-DF2": 0.77, "r²SCAN+rVV10": 0.67, "optB88-vdW": 0.83, "RPBE": 1.38}, "in_rev-vdW-DF2": {"copies_by_their_bonds": {"N to 3 Pt": 9}, "bonds_to_the_slab_Å": {"N–Pt": "1.99 to 2.03"}, "to_the_nearest_other_copy_Å": "2.86 to 2.99", "mean_bader_charge_e": -0.47, "work_function_eV": 3.26, "largest_move_of_a_slab_atom_Å": 0.21, "the_last_copy's_wavenumbers_cm-1": "475 499 538 802 817 3338", "structure_Å": "N -5.24 9.18 1.15; H -5.30 9.19 2.18; N 7.92 0.95 1.14; H 7.92 1.00 2.17; N 3.32 0.32 1.19; H 3.37 0.35 2.22; N -0.03 7.03 1.15; H -0.05 7.08 2.17; N 5.21 4.88 1.15; H 5.22 4.94 2.17; N 2.81 3.19 1.18; H 2.78 3.25 2.21; N 10.37 2.51 1.15; H 10.40 2.54 2.18; N -2.36 5.38 1.17; H -2.37 5.42 2.19; N 2.38 8.66 1.17; H 2.40 8.65 2.20"}}, {"copies": 12, "per_nm²": 9.3, "mean_of_all_copies_eV": {"rev-vdW-DF2": 1.04, "r²SCAN+rVV10": 0.96, "optB88-vdW": 1.08, "RPBE": 1.64}, "in_rev-vdW-DF2": {"copies_by_their_bonds": {"N to 3 Pt": 12}, "bonds_to_the_slab_Å": {"N–Pt": "1.94 to 2.07"}, "to_the_nearest_other_copy_Å": "2.69 to 2.88", "mean_bader_charge_e": -0.48, "work_function_eV": 3.17, "largest_move_of_a_slab_atom_Å": 1.31, "the_last_copy's_wavenumbers_cm-1": "436 494 548 864 954 3192", "structure_Å": "N 10.17 2.70 1.15; H 10.15 2.72 2.18; N 0.55 1.33 1.14; H 0.62 1.33 2.17; N 5.20 4.82 1.06; H 5.17 4.78 2.08; N 2.10 8.60 1.16; H 2.08 8.58 2.18; N -2.42 8.21 1.33; H -2.21 8.66 2.23; N 3.21 0.30 1.12; H 3.23 0.33 2.15; N 8.03 0.91 1.09; H 8.02 0.91 2.12; N 4.82 7.63 1.17; H 4.82 7.60 2.20; N 5.49 2.01 1.04; H 5.45 2.02 2.07; N 7.42 6.44 1.34; H 6.95 6.34 2.25; N 0.14 4.47 1.39; H -0.35 4.46 2.29; N 2.87 3.18 1.36; H 3.21 2.80 2.26"}}, {"copies": 15, "per_nm²": 11.7, "mean_of_all_copies_eV": {"rev-vdW-DF2": 1.26, "r²SCAN+rVV10": 1.19, "optB88-vdW": 1.3, "RPBE": 1.87}, "in_rev-vdW-DF2": {"copies_by_their_bonds": {"N to 3 Pt": 14, "N to 2 Pt": 1}, "bonds_to_the_slab_Å": {"N–Pt": "1.95 to 2.07"}, "to_the_nearest_other_copy_Å": "2.61 to 2.88", "mean_bader_charge_e": -0.49, "work_function_eV": 3.14, "largest_move_of_a_slab_atom_Å": 1.62, "the_last_copy_is_bonded": "N to 3 Pt", "the_last_copy's_wavenumbers_cm-1": "438 479 559 792 810 3283", "structure_Å": "N 3.03 3.20 1.32; H 3.19 3.67 2.23; N 7.92 5.58 1.50; H 7.49 6.16 2.23; N 5.55 2.21 1.10; H 5.39 2.19 2.12; N 2.61 5.89 1.07; H 2.55 5.90 2.10; N 7.91 2.80 2.26; H 7.12 3.38 2.62; N -5.11 9.17 1.04; H -5.11 9.23 2.07; N 0.30 4.23 1.12; H 0.34 4.13 2.15; N 2.19 8.77 1.09; H 2.24 8.72 2.12; N -0.35 9.94 1.11; H -0.36 9.90 2.14; N 4.44 10.40 1.04; H 4.46 10.37 2.07; N 0.66 1.41 1.34; H 0.18 1.31 2.25; N -2.63 8.12 1.08; H -2.56 8.12 2.10; N 10.34 2.52 1.34; H 10.57 1.99 2.19; N -0.14 6.96 1.11; H -0.10 7.07 2.14; N 4.92 7.51 1.14; H 4.89 7.59 2.17"}}, {"copies": 16, "per_nm²": 12.4, "mean_of_all_copies_eV": {"rev-vdW-DF2": 1.44, "r²SCAN+rVV10": 1.37, "optB88-vdW": 1.48, "RPBE": 2.06}, "in_rev-vdW-DF2": {"copies_by_their_bonds": {"N to 3 Pt": 16}, "bonds_to_the_slab_Å": {"N–Pt": "1.94 to 2.11"}, "to_the_nearest_other_copy_Å": "2.64 to 2.83", "mean_bader_charge_e": -0.5, "work_function_eV": 2.86, "largest_move_of_a_slab_atom_Å": 1.43, "the_last_copy's_wavenumbers_cm-1": "484 540 558 851 902 3199", "structure_Å": "N 7.64 3.71 1.09; H 7.65 3.63 2.12; N 5.40 1.98 1.37; H 5.68 1.49 2.24; N 4.72 7.78 1.41; H 5.02 8.27 2.28; N -2.19 5.32 1.06; H -2.21 5.37 2.10; N -5.24 9.29 1.09; H -5.15 9.27 2.12; N 8.00 0.91 1.35; H 7.50 0.74 2.24; N 0.61 4.31 1.05; H 0.56 4.37 2.08; N 3.19 0.39 1.03; H 3.23 0.39 2.06; N 2.29 8.73 1.03; H 2.30 8.76 2.06; N -2.56 8.13 1.07; H -2.57 8.10 2.10; N -0.29 9.83 0.98; H -0.30 9.80 2.02; N 0.79 1.61 1.10; H 0.71 1.68 2.13; N 10.37 2.63 1.36; H 10.55 3.11 2.26; N 0.19 7.02 1.07; H 0.10 6.98 2.10; N 5.24 4.87 1.81; H 5.79 4.90 2.68; N 7.31 6.46 1.05; H 7.33 6.50 2.09"}}, {"copies": 17, "per_nm²": 13.2, "mean_of_all_copies_eV": {"rev-vdW-DF2": 1.56, "r²SCAN+rVV10": 1.51, "optB88-vdW": 1.61, "RPBE": 2.18}, "in_rev-vdW-DF2": {"copies_by_their_bonds": {"N to 3 Pt": 16, "N to 2 Pt": 1}, "bonds_to_the_slab_Å": {"N–Pt": "1.95 to 2.08"}, "to_the_nearest_other_copy_Å": "2.53 to 3.17", "mean_bader_charge_e": -0.5, "work_function_eV": 2.86, "largest_move_of_a_slab_atom_Å": 1.68, "the_last_copy_is_bonded": "N to 2 Pt", "the_last_copy's_wavenumbers_cm-1": "210 413 554 866 886 3174", "structure_Å": "N 7.53 3.80 1.12; H 7.56 3.72 2.15; N 7.38 6.47 1.10; H 7.34 6.52 2.13; N 5.24 2.32 1.07; H 5.28 2.26 2.10; N 4.90 7.57 1.45; H 5.10 8.20 2.25; N -2.17 5.37 1.03; H -2.25 5.37 2.06; N 7.95 0.92 1.08; H 8.06 0.92 2.10; N -5.12 9.27 1.06; H -5.12 9.34 2.09; N 0.30 4.16 1.47; H -0.36 4.15 2.27; N 3.16 0.57 1.13; H 3.26 0.52 2.15; N 2.27 8.45 1.08; H 2.35 8.36 2.11; N -2.51 8.16 1.08; H -2.53 8.11 2.12; N -0.33 9.87 1.09; H -0.28 9.83 2.12; N 4.45 10.30 1.01; H 4.46 10.38 2.04; N 0.63 1.50 1.10; H 0.60 1.53 2.13; N 10.19 2.59 1.04; H 10.14 2.55 2.07; N 0.24 6.95 1.09; H 0.30 6.87 2.12; N 2.65 5.80 2.81; H 2.96 5.39 3.71"}}, {"copies": 18, "per_nm²": 14.0, "mean_of_all_copies_eV": {"rev-vdW-DF2": 1.78, "r²SCAN+rVV10": 1.72, "optB88-vdW": 1.85, "RPBE": 2.45}, "in_rev-vdW-DF2": {"copies_by_their_bonds": {"N to 3 Pt": 18}, "bonds_to_the_slab_Å": {"N–Pt": "1.95 to 2.08"}, "to_the_nearest_other_copy_Å": "2.71 to 2.80", "mean_bader_charge_e": -0.52, "work_function_eV": 2.45, "largest_move_of_a_slab_atom_Å": 1.5, "the_last_copy's_wavenumbers_cm-1": "463 506 552 766 821 3275", "structure_Å": "N 7.76 3.72 1.44; H 8.12 3.26 2.29; N 2.57 5.91 1.08; H 2.48 5.88 2.11; N -0.01 7.02 1.12; H -0.01 7.00 2.15; N 4.48 10.36 1.10; H 4.45 10.35 2.14; N 8.00 0.96 1.10; H 8.07 0.90 2.13; N 5.46 2.05 1.13; H 5.47 2.07 2.16; N -2.24 5.34 1.13; H -2.23 5.31 2.15; N 2.93 3.16 1.10; H 2.82 3.18 2.12; N -0.35 9.80 1.13; H -0.32 9.85 2.16; N 3.20 0.34 1.11; H 3.20 0.39 2.15; N 2.24 8.70 1.10; H 2.24 8.67 2.14; N 10.25 2.58 1.08; H 10.30 2.50 2.11; N 0.33 4.23 1.08; H 0.35 4.21 2.11; N -5.14 9.13 1.15; H -5.08 9.21 2.18; N 5.11 4.86 1.44; H 4.52 4.82 2.29; N -2.65 8.05 1.15; H -2.64 8.15 2.18; N 0.65 1.45 1.12; H 0.66 1.50 2.16; N 4.80 7.58 1.12; H 4.76 7.56 2.15"}}, {"copies": 19, "per_nm²": 14.8, "mean_of_all_copies_eV": {"rev-vdW-DF2": 1.96, "r²SCAN+rVV10": 1.92, "optB88-vdW": 2.05, "RPBE": 2.65}, "in_rev-vdW-DF2": {"copies_by_their_bonds": {"N to 3 Pt": 19}, "bonds_to_the_slab_Å": {"N–Pt": "2.00 to 2.01"}, "to_the_nearest_other_copy_Å": "2.80", "mean_bader_charge_e": -0.54, "work_function_eV": 2.32, "largest_move_of_a_slab_atom_Å": 0.04, "the_last_copy's_wavenumbers_cm-1": "426 430 442 740 743 3172", "structure_Å": "N 5.13 4.81 1.15; H 5.13 4.81 2.18; N 7.38 6.48 1.15; H 7.38 6.47 2.18; N -2.56 8.14 1.15; H -2.57 8.14 2.18; N 3.21 0.37 1.15; H 3.21 0.36 2.18; N 2.89 3.14 1.15; H 2.89 3.14 2.18; N -0.32 9.81 1.15; H -0.32 9.81 2.18; N 10.26 2.59 1.15; H 10.26 2.59 2.18; N 0.00 7.03 1.15; H 0.00 7.03 2.18; N 8.02 0.92 1.15; H 8.02 0.92 2.18; N 4.81 7.59 1.15; H 4.81 7.59 2.18; N 0.64 1.48 1.15; H 0.64 1.48 2.18; N 2.57 5.92 1.15; H 2.57 5.92 2.18; N 2.25 8.70 1.15; H 2.24 8.70 2.18; N 5.45 2.03 1.15; H 5.45 2.03 2.18; N 7.70 3.70 1.15; H 7.70 3.70 2.18; N -2.24 5.36 1.15; H -2.24 5.36 2.18; N 0.32 4.25 1.15; H 0.32 4.25 2.18; N 4.49 10.36 1.15; H 4.49 10.36 2.18; N -5.13 9.25 1.15; H -5.13 9.25 2.18"}}], "denser_layers": "The search stopped once further copies bound over 3.5 eV more weakly than a lone one on PET-MAD. ", "unevenness": "In rev-vdW-DF2 these counts lie above patches of a thinner and a denser layer: 16 (0.30 eV a cell). Either the copies gather into islands, or the denser layer rebuilds the face, or the cell or the search missed a lower arrangement.", "lower_structures": ["In rev-vdW-DF2, with 16 in the cell, a start in which one of the slab's atoms left its site ended 1.71 eV a cell lower, so that layer is at best metastable.", "In rev-vdW-DF2, with 18 in the cell, a start in which one of the slab's atoms left its site ended 5.81 eV a cell lower, so that layer is at best metastable."], "whether_the_methods_agree_on_further_copies": {"margin_eV": 0.05, "on_each_member's_sign": {"agree": 4, "disagree": 0}, "on_each_pair's_order": {"agree": 6, "disagree": 0}}, "doubts": ["Some of these results are doubtful; see the notes after them."], "notes_on_the_results": {"doubts": ["With 12, 15, 16, 17, 18 in the cell, atoms of the slab move by up to 1.7 Å, which the listed structures don't show. So those energies include a lifting of atoms or a rebuilding of the face, which wasn't searched for itself. They can lie several eV a cell above the lowest, so no further copy's energy is listed between such a row and the next."]}, "run_times": ["a search for a fragment's layers with the learned potential PET-MAD (114 atoms): 5,307 s on 16 vCPUs (Intel Xeon).", "anneals by molecular dynamics, and relaxations with a learned potential, and not DFT, 10 runs (78 to 114 atoms): 96 to 145 s each on one shared H100.", "relaxations with a learned potential, and not DFT, 10 runs (78 to 114 atoms): 1 s each on one shared H100.", "rev-vdW-DF2 relaxation of a slab in our DFT code, 33 runs (76 to 114 atoms): 82 to 501 s each on 16 vCPUs (AMD EPYC, Intel Xeon).", "rev-vdW-DF2 single point on a slab in our DFT code, with a search for lower electronic states, 12 runs (76 to 114 atoms): 46 to 1,469 s each on 16 vCPUs (AMD EPYC, Intel Xeon).", "r²SCAN+rVV10 single point on a slab in our DFT code, with a search for lower electronic states, 11 runs (76 to 114 atoms): 208 to 691 s each on 16 vCPUs (AMD EPYC, Intel Xeon).", "optB88-vdW single point on a slab in our DFT code, with a search for lower electronic states, 11 runs (76 to 114 atoms): 71 to 432 s each on 16 vCPUs (AMD EPYC, Intel Xeon).", "RPBE single point on a slab in our DFT code, with a search for lower electronic states, 11 runs (76 to 114 atoms): 57 to 241 s each on 16 vCPUs (AMD EPYC, Intel Xeon).", "rev-vdW-DF2 force constants of an adsorbate by finite differences in our DFT code, 10 runs (78 to 114 atoms): 282 to 535 s each on 16 vCPUs (AMD EPYC, Intel Xeon)."]}